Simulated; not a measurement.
{"material": "amorphous C₆₅Si₁₇N₁₁H₇ at 2.891 g/cm³", "family": "covalent amorphous films", "design": {"base": "C", "second": "N", "second_percent": 11, "third": "Si", "third_percent": 17, "fourth": "H", "fourth_percent": 7, "packing": 96}, "nominal_atomic_percent": {"C": 65.0, "H": 7.0, "N": 11.0, "Si": 17.0}, "method": "One cell of this glass, which learned potentials quenched from the melt and DFT then relaxed. One cell's values scatter about the glass's. Springs hindered gas molecules from forming while it was hot, and where there is Si they also hinder any O from bonding to C or H. The density is an input. So fast a quench leaves far more dangling bonds than a real film has, and the composition may really crystallise or unmix. VASP then calculated the cells in r²SCAN+rVV10 at one k-point, without spin. A learned potential proposes how the ions follow a strain or a field, and directions in which it slides are pinned. That can leave one cell's modulus a fifth too high. The moduli are Voigt's averages, an upper bound. Neighbours are counted within 0.4 Å of the sum of their covalent radii but not across four-membered rings, and their means are over the atoms other than hydrogen. The mean bond length averages each kind of bond's median, and leaves out bonds to hydrogen. The formation energy is from the elements' crystals and molecules, with no correction. The electrons' responses are plain r²SCAN's. The spectrum is of independent electrons on a finer mesh, with the empty bands raised by HSE06's shift. The index is at 633 nm, from ε∞ in a finite field, with that spectrum's dispersion.", "check_against_measurements": {"summary": "Against measurements on deposited films, at their measured densities, this method's mean error, and its root-mean-square error in a change, were: Young's modulus 15% high and 31% (9 cases, and 4 with no value); index 31% high and 76% (10 cases, and 7 with no value); dielectric constant κ 4% low and 23% (13 cases, and 1 with no value). Over amorphous materials of all sorts, they were 1% high and 2% for 50 bond lengths, and 1% high and 13% for 53 coordination numbers. The index did no better than predicting no change. No formation energy or thermal conductivity was compared.", "properties": {"Young's modulus": {"bar": "missed, with an error in a change of 31%, against a bar of 22% and 143% for predicting no change", "least_change_taken_as_resolved": "37%"}, "dielectric constant κ": {"bar": "missed, with an error in a change of 23%, against a bar of 15% and 40% for predicting no change", "least_change_taken_as_resolved": "27%"}, "mean bond length": {"bar": "missed, with an error in a change of 2.7% among films, against a bar of 2% and 22% for predicting no change", "least_change_taken_as_resolved": "4%"}, "mean coordination number": {"bar": "missed, with an error in a change of 13% (15% among films), against a bar of 10% and 69% for predicting no change", "least_change_taken_as_resolved": "17%"}}, "failed": {"refractive index": "an error in a change of 76%, against a bar of 3.5% and 18% for predicting no change"}}, "caution": "Some of these results are doubtful; see the notes after them.", "atoms_in_the_cell": {"C": 67, "H": 7, "N": 11, "Si": 18}, "density_g_per_cm3": 2.891, "youngs_modulus_gpa": 386.388, "mean_coordination": 3.615, "mean_bond_length_angstrom": 1.647, "formation_energy_ev_per_atom": 0.172, "pressure_gpa": 4.069, "bulk_modulus_gpa": 231.793, "shear_modulus_gpa": 158.074, "electronic_dielectric_constant": 7.313, "hse06_gap_between_levels_at_gamma_ev": 1.129, "failures": [], "structure_from_the_learned_potential": {"cubic_cell_side_angstrom": 9.455, "positions_angstrom": {"C": [[7.594, 3.676, 6.94], [4.442, 6.7, 9.031], [4.469, 2.061, 0.439], [1.273, 7.68, 2.536], [8.393, 6.973, 2.916], [3.745, 9.148, 9.019], [0.201, 3.316, 8.105], [8.449, 7.392, 4.414], [8.726, 6.577, 9.173], [3.315, 4.972, 2.244], [1.902, 5.113, 1.966], [8.275, 3.557, 8.198], [1.579, 7.315, 5.475], [2.128, 7.227, 1.576], [3.829, 7.841, 0.228], [5.735, 5.292, 6.069], [6.613, 6.67, 0.966], [7.105, 7.827, 5.046], [3.831, 4.355, 3.511], [1.524, 6.051, 0.845], [4.245, 6.108, 1.911], [5.289, 6.016, 0.712], [0.267, 2.987, 4.112], [2.015, 5.875, 8.93], [9.063, 5.567, 2.404], [2.385, 2.821, 7.219], [6.587, 9.341, 4.66], [5.584, 0.08, 1.102], [5.334, 3.864, 5.886], [5.315, 4.611, 0.184], [1.907, 6.195, 6.554], [0.976, 2.993, 9.212], [8.091, 4.42, 2.364], [2.717, 3.836, 4.506], [7.053, 5.641, 6.119], [7.324, 6.836, 9.148], [4.235, 0.619, 0.704], [0.389, 3.092, 1.021], [5.777, 2.395, 0.828], [1.195, 4.294, 4.218], [8.803, 7.446, 6.796], [6.321, 2.995, 6.731], [5.196, 7.101, 7.774], [3.608, 2.962, 9.295], [0.007, 7.35, 5.387], [7.367, 7.074, 6.571], [7.704, 3.676, 0.059], [6.653, 7.068, 7.928], [6.466, 1.247, 1.417], [6.277, 3.634, 0.401], [3.391, 5.526, 8.554], [2.328, 2.462, 8.723], [9.411, 6.734, 7.991], [8.549, 3.633, 1.142], [7.009, 6.864, 2.268], [0.937, 3.219, 6.835], [3.358, 5.645, 6.947], [8.111, 4.589, 5.831], [3.865, 5.865, 3.413], [4.692, 6.29, 6.522], [3.616, 8.577, 3.117], [3.564, 7.453, 1.629], [9.387, 7.609, 1.968], [0.954, 5.074, 2.944], [4.051, 4.289, 9.152], [0.023, 6.341, 1.021], [1.304, 6.354, 7.896]], "H": [[2.656, 1.89, 6.725], [5.879, 2.761, 7.697], [6.327, 7.202, 4.627], [7.087, 4.748, 2.143], [6.221, 6.611, 2.966], [5.625, 8.708, 1.785], [4.492, 6.98, 5.705]], "N": [[1.727, 0.931, 5.111], [8.527, 0.031, 9.122], [3.923, 9.081, 6.022], [6.874, 2.538, 3.93], [1.345, 9.332, 7.507], [4.406, 1.638, 4.262], [1.49, 0.2, 0.867], [8.587, 0.971, 6.334], [8.932, 0.844, 2.582], [2.308, 1.831, 2.622], [6.22, 0.392, 7.618]], "Si": [[3.478, 3.966, 6.26], [9.335, 9.294, 1.227], [2.49, 7.262, 3.832], [2.749, 1.999, 4.213], [0.391, 1.904, 5.616], [2.185, 9.025, 6.032], [6.881, 1.137, 6.151], [9.099, 9.219, 7.48], [2.839, 0.382, 1.981], [4.775, 8.909, 7.501], [5.253, 3.124, 4.176], [4.729, 9.404, 4.435], [0.642, 2.135, 2.539], [2.139, 0.56, 8.824], [8.082, 3.721, 4.078], [7.285, 1.062, 3.086], [6.859, 0.274, 9.216], [0.609, 4.844, 5.913]]}}, "structure_relaxed_by_dft": {"cubic_cell_side_angstrom": 9.455, "positions_angstrom": {"C": [[7.554, 3.668, 6.95], [4.359, 6.656, 9.097], [4.381, 2.045, 0.543], [1.494, 7.938, 2.347], [8.509, 7.07, 2.877], [3.651, 9.164, 9.083], [0.196, 3.357, 8.084], [8.488, 7.432, 4.404], [8.778, 6.604, 9.175], [3.369, 4.95, 2.259], [1.967, 5.147, 1.971], [8.247, 3.557, 8.192], [1.57, 7.297, 5.449], [2.391, 7.339, 1.266], [3.555, 7.802, 0.349], [5.744, 5.287, 6.122], [6.651, 6.697, 0.947], [7.111, 7.822, 5.05], [3.842, 4.288, 3.523], [1.617, 6.044, 0.839], [4.363, 6.078, 2.008], [5.314, 6.007, 0.728], [0.256, 2.964, 4.068], [2.019, 5.803, 8.908], [9.122, 5.629, 2.37], [2.378, 2.822, 7.203], [6.587, 9.341, 4.679], [5.512, 0.036, 1.091], [5.327, 3.859, 5.909], [5.328, 4.604, 0.179], [1.91, 6.164, 6.541], [0.98, 3.051, 9.187], [8.122, 4.496, 2.357], [2.707, 3.797, 4.488], [7.066, 5.636, 6.123], [7.356, 6.844, 9.135], [4.139, 0.584, 0.788], [0.404, 3.14, 1.008], [5.719, 2.377, 0.865], [1.193, 4.257, 4.185], [8.807, 7.443, 6.794], [6.281, 2.984, 6.717], [5.177, 7.103, 7.848], [3.582, 2.954, 9.325], [0.017, 7.357, 5.39], [7.367, 7.078, 6.56], [7.686, 3.655, 0.077], [6.648, 7.07, 7.945], [6.439, 1.208, 1.406], [6.257, 3.59, 0.43], [3.411, 5.513, 8.553], [2.318, 2.5, 8.698], [9.432, 6.742, 7.983], [8.554, 3.689, 1.141], [7.103, 6.949, 2.225], [0.929, 3.207, 6.814], [3.374, 5.638, 6.954], [8.104, 4.573, 5.822], [3.932, 5.792, 3.479], [4.702, 6.299, 6.574], [3.762, 8.445, 3.146], [3.808, 7.471, 1.854], [0.073, 7.701, 1.885], [0.993, 5.088, 2.924], [4.065, 4.272, 9.153], [0.117, 6.39, 1.021], [1.322, 6.334, 7.884]], "H": [[2.646, 1.884, 6.71], [5.83, 2.724, 7.675], [6.333, 7.19, 4.626], [7.116, 4.831, 2.136], [6.345, 6.688, 2.957], [5.604, 8.673, 1.774], [4.542, 6.993, 5.748]], "N": [[1.709, 0.905, 5.126], [8.431, 0.046, 9.072], [3.902, 9.041, 6.06], [6.844, 2.563, 3.882], [1.311, 9.323, 7.495], [4.405, 1.587, 4.338], [1.327, 0.441, 0.788], [8.564, 0.992, 6.338], [8.86, 0.851, 2.552], [2.27, 1.705, 2.665], [6.158, 0.409, 7.619]], "Si": [[3.466, 3.964, 6.246], [9.255, 9.353, 1.143], [2.51, 7.199, 3.787], [2.749, 1.946, 4.22], [0.376, 1.888, 5.587], [2.171, 9.001, 6.036], [6.855, 1.116, 6.172], [9.064, 9.225, 7.475], [2.607, 0.162, 2.05], [4.716, 8.916, 7.578], [5.231, 3.084, 4.187], [4.73, 9.333, 4.457], [0.637, 2.084, 2.495], [2.094, 0.615, 8.796], [8.079, 3.721, 4.051], [7.23, 1.046, 3.085], [6.774, 0.31, 9.239], [0.62, 4.814, 5.878]]}}, "notes_on_the_results": {"known_limit": "A later test found that the cells of amorphous C₆₅Si₁₇N₁₁H₇ at 2.891 g/cm³ (a packing of 96) have partly unmixed. On average, C is 86% of the atoms in a cell's richer half and 41% in the other, where a random mix would give about 73% and 57%. The means over the cells may therefore depend on their size, and needn't be a uniform film's. "}, "run_times": ["melt and quenches on learned NEPs in LAMMPS, and an anneal on PET-MAD-S 1.6, 6 runs (101 to 108 atoms): 5,092 to 5,454 s each on 4 vCPUs (AMD EPYC).", "r²SCAN+rVV10 relaxation in VASP, 6 runs (101 to 108 atoms): 222 to 753 s each on 16 vCPUs (AMD EPYC, Intel Xeon).", "r²SCAN response to a field in VASP (103 atoms): 1,079 s on 16 vCPUs (AMD EPYC).", "r²SCAN+rVV10 force constants in VASP (103 atoms): 549 s on 16 vCPUs (AMD EPYC).", "r²SCAN+rVV10 elastic constants in VASP, 6 runs (101 to 108 atoms): 360 to 681 s each on 16 vCPUs (AMD EPYC, Intel Xeon).", "HSE06 levels in VASP, 4 runs (101 to 108 atoms): 45 to 105 s each on 16 vCPUs (AMD EPYC, Intel Xeon).", "r²SCAN optical spectrum in VASP, 4 runs (101 to 108 atoms): 204 to 394 s each on 16 vCPUs (AMD EPYC, Intel Xeon).", "r²SCAN response to a field in VASP, with no result, 3 runs: 48 to 3,391 s each on 16 vCPUs (AMD EPYC)."]}